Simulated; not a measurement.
{"film": "amorphous In–Ga–Zn oxide (In:Ga:Zn = 2:1:2)", "defect": "one added H", "method": "Plane-wave PAW DFT in VASP 6.6.1, with the potentials In_d, Ga_d_GW, Zn, O and H, at 450 eV, in a periodic amorphous cell of about 72 metal atoms, made self-consistent at the one k-point (¼, ¼, ¼). Each run begins with a rough one in PBEsol, which in a charged cell gives a BRMIX warning, as it starts from neutral atoms. Every run is a single point at a structure that r²SCAN relaxed in our DFT code, in a cell that a learned potential had quenched. A defect's structure is a minimum from a search about one site. It needn't be the lowest there, nor its charge the stable one. The cell has one defect for about 100 O, and a uniform background cancels any charge. Its O are matched to the perfect film's by the least movement, which also names any vacant site, and a distance from the defect is from the nearest of that site and its H. r²SCAN and LAK are meta-GGAs, and HSE06 is a screened hybrid. A shift is a core electron's binding energy, as XPS sees it, less its element's mean in the perfect cell. An initial-state shift has no hole, and is that of the depth of r²SCAN's 1s level, for the metals too. A shift with the hole comes from the cost in total energy of taking an electron from one atom's O 1s, In 3d, Ga 2p or Zn 2p shell and out of the cell, while the valence electrons relax, without spin, and the atoms and the other core electrons are held. That cost less the 1s level's depth is set against its mean over eight O, or two atoms of that metal, drawn at random from the perfect cell, and the difference is added to the initial-state shift. A defect's cell is aligned with the perfect one on the levels of the half of the atoms that lie furthest from the defect. The atoms described are any hydroxyl's O, the nearest metal to any H on metal and, where electrons are trapped, the nearby metal or pair of metals whose spheres gain most s electrons in r²SCAN. Beside an H, those must also match the metals that hold the electrons in our DFT code. If that leaves no O or no metal, the most changed one is added, which is that within 4 Å whose 1s level the defect moves most, up or down. In, Ga and Zn count as bonded to O within 2.65, 2.35 and 2.5 Å, and to H within 2.45, 2.2 and 2.25, and H to O within 1.3.", "film's_making": "The film is modelled by 7 cubic, periodic and stoichiometric cells of 161 atoms, with no surface and no hydrogen of their own. A learned potential cooled each from a melt, at 10 K/ps from 1,900 to 700 K, at no pressure. 1 more of this film's cells was dropped for beginning to crystallise. r²SCAN relaxed the cells to zero pressure, though a cube keeps a shear stress of about 1 GPa, and aged them: it put a vacancy (neutral, and +2) or a proton at each O, or a hydride beside each metal atom, relaxed, undid that and relaxed again, and kept any form that was over 0.04 eV lower with no O–O or metal–metal bond. A wider search can still find lower ones. A sputtered or ALD film isn't made so, and its structure may differ.", "known_errors": "An initial-state shift can have the wrong sign beside a defect: in our first 450 or so defects, r²SCAN's hole added 0.4 to 1.0 eV at a hydroxyl, and took 0.3 to 1.0 eV from a metal with trapped electrons, 0.2 ± 0.1 from a hydride's metal and 0.1 ± 0.2 from an O beside a vacancy. Beside a charged defect that was alone, with no free carriers, the shifts would be roughly 0.2 eV higher for each positive charge and lower for each negative one, which can be 100% of them, and that isn't added. The few drawn atoms leave the zero of the shifts with a hole unsure by about 0.04 eV, or 8% of a shift of 0.5 eV. In five defects' cells, a cutoff of 600 eV or four k-points moved r²SCAN's shifts by at most 0.01 eV, or 2% of their mean size. Between gases, such shifts were within about 5% of those of PySCF with all electrons, though each metal had only two or three gases. No larger cell was tried, and no second code has repeated a film.", "lab_check": "Against hydroxyls' measured O 1s shifts in eight crystalline hydroxides and oxyhydroxides, r²SCAN's were 14% (0.16 eV) off on average, mostly too small, which passes our bar of 25%. LAK's and HSE06's were 12% off. In amorphous InGaZnO₄, ZnGa₂O₄ and ZnAl₂O₄, seven separations of O 1s from a metal's line, less the same in that metal's own oxide, were 92% (0.23 eV) off in r²SCAN, which misses that bar, though the sources themselves scatter by 0.1 to 0.3 eV. The shifts of metal–metal bonds in GaSe and InSe had the right sign and were 33% too small, but are too few for a test. No shift at a vacancy or a hydride was checked.", "series": "XPS shifts: added H atoms in amorphous In–Ga–Zn oxide (In:Ga:Zn = 2:1:2)", "cell": {"name": "cell 4, site 117", "atoms_with_no_defect": "In28 Ga14 Zn28 O91", "side_Å": 12.72, "film's_density_g/cm³": 6.03}, "charge": "+1", "hydrogen_is": "a hydroxyl", "atoms_within_4_Å_of_the_defect_or_described_below,_by_their_numbers_in_this_cell,_xyz_in_Å": "H 161: 0.00 0.00 0.00; O 156: 0.54 -0.82 0.20; O 115: -0.93 0.95 -0.85; In 23: 0.89 1.17 -2.04; In 18: -2.60 -0.41 -0.36; In 4: 1.75 -0.96 1.94; Zn 69: 1.62 -1.87 -1.34; In 26: -0.81 -2.69 0.57; O 117: -2.15 -1.23 1.56; O 122: 1.92 2.32 -0.64; O 145: -2.02 -2.26 -1.21; O 78: 2.29 -0.33 -2.35; Zn 43: -1.40 2.76 -1.47; O 154: 0.27 -2.49 2.36; O 132: 0.70 -3.45 -0.69; O 114: 0.84 2.51 2.50; Zn 49: -1.00 -1.16 3.33; O 112: 3.11 -1.96 0.38; O 99: 3.23 0.62 1.76; In 0: -1.02 3.12 1.88; O 79: 0.47 -0.05 3.78; In 2: 2.56 2.55 1.30; O 75: -1.98 -0.03 -3.42", "about_this_form": ["The film doesn't go back once this defect is undone, so its changes include a lasting rearrangement."], "atoms": [{"line": "O 1s of atom 156", "is": "a hydroxyl's O", "neighbours_(and_how_many_O_each_metal_has)": "In at 2.12 Å (6 O), Zn at 2.15 Å (5 O), In at 2.34 Å (6 O); H at 1.005 Å", "from_the_defect_Å": 1.0, "in_the_perfect_film": "Zn at 2.10 Å (6 O), In at 2.11 Å (6 O), In at 2.20 Å (5 O), In at 2.28 Å (6 O)", "moved_from_there_Å": 0.15, "initial-state_shift_in_r²SCAN_eV": 0.42, "of_which_the_change_from_the_perfect_film_eV": 0.84, "shift_with_the_hole_eV": {"r²SCAN": 0.97, "LAK": 1.08, "HSE06": 0.98}}, {"line": "Zn 2p of atom 43", "is": "the most changed metal within 4 Å", "neighbours": "O at 1.84, 1.93, 1.97 and 2.12 Å; nearest metal In at 2.85 Å", "from_the_defect_Å": 3.42, "in_the_perfect_film": "O at 1.85, 1.96, 1.96 and 2.04 Å; nearest metal In at 2.99 Å", "moved_from_there_Å": 0.21, "initial-state_shift_in_r²SCAN_eV": -0.27, "of_which_the_change_from_the_perfect_film_eV": 0.28, "shift_with_the_hole_eV": {"r²SCAN": -0.41, "LAK": -0.46, "HSE06": -0.44}}], "other_atoms_within_4_Å": {"columns": "the atom (and its neighbours), its distance from the defect in Å, its initial-state shift in r²SCAN, and the change in that from the perfect film, in eV", "rows": ["O 115 (In2Zn) 1.58 -0.24 0.30", "In 23 (5 O) 2.51 0.06 0.24", "In 18 (5 O) 2.65 0.43 0.16", "In 4 (6 O) 2.78 0.12 0.13", "Zn 69 (5 O, was 6 O) 2.81 -0.18 0.11", "In 26 (6 O) 2.87 -0.08 0.09", "O 117 (In2Zn2) 2.93 0.15 0.11", "O 122 (In3) 3.08 -0.69 0.01", "O 145 (In3Ga) 3.26 0.11 0.04", "O 78 (InZn3) 3.29 -0.15 0.05", "O 154 (In3Zn) 3.44 0.15 0.07", "O 132 (InGaZn) 3.59 -0.28 0.01", "O 114 (In2Zn) 3.64 -0.11 0.06", "Zn 49 (4 O) 3.66 0.17 0.12", "O 112 (InGaZn2) 3.69 -0.05 0.15", "O 99 (In2Zn2) 3.73 0.25 0.10", "In 0 (5 O) 3.78 0.16 -0.08", "O 79 (InZn3) 3.81 -0.01 0.17", "In 2 (5 O) 3.83 -0.22 0.04", "O 75 (In2Zn) 3.95 -0.48 -0.10"]}, "initial-state_shifts_in_r²SCAN_of_the_cell's_90_O_other_than_a_hydroxyl's": {"mean_change_from_the_perfect_film_of_the_12_within_4_Å_eV": 0.08, "greatest_eV": {"here": 0.88, "at_the_same_sites_in_the_perfect_film": 0.84}, "number_over_+0.8_eV": {"here": 2, "at_the_same_sites_in_the_perfect_film": 3}}, "rough_addition_to_the_shifts_beside_the_defect_if_it_were_alone,_with_no_background_or_free_carriers,_as_a_point_charge_in_the_film's_calculated_static_permittivity_eV": 0.2, "mean_seconds_for_one_hole_on_16_vCPUs,_with_the_last_two_starting_from_r²SCAN's_orbitals": {"the start in PBEsol": 245, "r²SCAN": 588, "LAK": 598, "HSE06": 2524}, "run_times": ["r²SCAN ground state, with core levels and field gradients, in VASP, 2 runs (161 to 162 atoms): 670 to 863 s each on 16 vCPUs (AMD EPYC, Intel Xeon).", "single points with a core hole in r²SCAN, then LAK, then HSE06, in VASP, 2 runs (162 atoms): 3,756 to 4,159 s each on 16 vCPUs (AMD EPYC, Intel Xeon).", "LAK ground state, with core levels and field gradients, in VASP (162 atoms): 926 s on 16 vCPUs (AMD EPYC).", "HSE06 ground state, with core levels and field gradients, in VASP (162 atoms): 3,764 s on 16 vCPUs (AMD EPYC)."]}